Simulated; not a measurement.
{"formula": "MgHfZn4", "space_group": "P6/mmm", "property": "surface energy and work function", "of": {"face": "(0 0 0 1)", "termination": "half a plane of Mg, with 2 Zn at 1.66 Å beneath it as cut"}, "method": {"name": "r²SCAN on a slab", "program": "dft", "known_error": "In our r²SCAN tests, work functions were 0.2 eV too low on average and up to 0.7 (37 faces of 16 crystals), and five elements' mean surface energies within 21% of measurement; compounds' are untested."}, "notes": ["The surface stress is rough: in our test on one face of a metal, it went from 0.8 to 1.9 N/m with the mesh and the thickness.", "The cut leaves half of one plane on each side, and a face that ends in a whole plane can have very different values.", "The cut breaks 37.4 Mg–Zn (2.99 Å) and 6.2 Mg–Hf (3.09 Å) bonds per nm², for the two new faces together.", "The slab is bare and stoichiometric. A learned potential (PET-OMat) chose its cut and starting positions, from which r²SCAN relaxed it. A reconstruction may have been missed, and no other thickness was tried.", "The values leave out spin–orbit coupling."], "values": {"surface_energy_J_per_m2": 1.16, "work_function_eV": 3.28, "tensile_surface_stress_averaged_over_directions_N_per_m": 0.1, "outer_atoms_move_out_from_slab_middle_A": {"Mg": -0.22}}, "structure": {"cell": {"a": 4.303, "c": 6.186}, "sites": [["Mg", "1a", 0, 0, 0], ["Hf", "1b", 0, 0, 0.5], ["Zn", "4h", "1/3", "2/3", 0.2678]], "relaxed_in": "r²SCAN", "starting_structure": "a guess, made by putting other elements into another crystal's structure, and relaxing or resizing it with learned potentials", "slab": {"atoms": 36, "thickness_A": 18.6, "surface_cell": {"a": 4.3, "b": 7.45, "gamma": 90.0}}}, "ground_state": {"method": "r²SCAN", "program": "dft", "energy_above_hull_meV_per_atom": 0, "magnetic_order": "none"}, "notes_on_the_results": {"notes": ["Another cut of this face gives 1.1 J/m², as the mean of its two sides."]}, "run_times": {"this_property": ["The learned potential PET-OMat, first guess at the structure, which DFT may not use (6 atoms): 10 s on 4 vCPUs (AMD EPYC).", "The learned potential PET-OMat, screening and relaxations of candidate slabs, 3 runs (at most 112 atoms): from 31 s (1 face) to 4.1 min (13 faces) on 16 vCPUs, summing to 5.2 min.", "r²SCAN relaxation in a fixed cell, 4 runs (cell with vacuum): from 11 s (18 atoms, 81 k-points, 4 steps) to 42 s (30 atoms, 36 k-points, 4 steps) on 16 vCPUs, summing to 99 s.", "r²SCAN single point, 4 runs: from 14 s (6 atoms, 1,859 k-points) to 70 s (6 atoms, 2,184 k-points) on 4 vCPUs, summing to 3.0 min.", "r²SCAN single point, 4 runs: from 22 s (24 atoms, 117 k-points, cell with vacuum) to 43 s (36 atoms, 104 k-points, cell with vacuum) on 16 vCPUs, summing to 2.2 min.", "Together these used 2.7 vCPU-hours.", "These runs were for 4 cuts of its faces together."]}}